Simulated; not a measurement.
{"defect": "a vacancy of O", "passivant": "F", "place": "5.5 Å into the amorphous HfO₂ from interface 1, amorphous HfO₂ under amorphous SiO₂", "stack": "amorphous HfO₂ on amorphous SiO₂", "series": ["the passivants of one O vacancy (at O189, a vacancy of O) in a stack of amorphous HfO₂ on amorphous SiO₂, by the passivant", "F at the O vacancy of amorphous HfO₂ in a stack of amorphous HfO₂ on amorphous SiO₂, by its depth at interface 1, amorphous HfO₂ under amorphous SiO₂"], "model": "The clean cell has 225 atoms and is 11.0 × 11.0 Å in the plane. It repeats 12 Å of amorphous HfO₂ and 12 Å of amorphous SiO₂, with no vacuum. The periodic stack has 12 Å of amorphous HfO₂ and 12 Å of amorphous SiO₂, with two abrupt interfaces and no hydrogen. Both glasses were melted and quenched together, with walls to keep their cations from mixing, on the learned potential NEP89, and then annealed on the learned potential PET-MAD, while a restraint kept the layers from polarising along the normal. This one was chosen from 12 that r²SCAN relaxed, by their energies, gaps, built-in fields and odd coordinations. r²SCAN aged it by keeping whichever of 441 local disturbances lowered it, and relaxed its atoms and its period at a fixed area. It is one model of many possible local structures.", "method": "Plane-wave PAW DFT in our DFT code, with waves that fade out about a cutoff of 510 eV and end at 561, the one k-point (¼, ¼, ¼) and 0.01 eV of Gaussian smearing. The meta-GGA r²SCAN and the screened hybrid HSE06 each relaxed all the atoms, at a fixed lattice. The learned potential PET-MAD, which knows no charge, relaxed 36 starts of the bare defect and 42 with the passivant, and proposed their forms. Rough neutral single points, and then the relaxed states' orbitals, suggested which charges could be stable with the Fermi level between about -0.2 and 5.8 eV on HSE06's scale below. No charge past ±4 was tried, nor past ±2 in a cell that differs from the clean one only by an O atom or an added H. r²SCAN relaxed the likeliest forms, and any that were built by rule, with the charge +2, +1, 0 or −1 when bare and +1 or 0 with the passivant. In each charge that the bare defect or the passivated one held, it also relaxed any new form among the lowest two that another learned potential found from those forms and 32 or more distortions. For the bare and the passivated defect that search had two rounds, whose starts and forms are counted together, repeats included. The second had more and other distortions, and handed up to twice as many forms to r²SCAN. HSE06 relaxed the lowest of them, and further starts. Each charge's lowest state was then solved again with a free spin and a search for lower electronic states. A charge counts only if it stays at the defect, and its periodic images are removed by this study's own solution of Komsa and Pasquarello's model for layered dielectrics. The single points are only of the charges that HSE06 holds. So small a cell can't show a shallow level. A layer's band edges are calculated apart, in the same functional on a k-mesh, and lined up by the potential at its inner atoms. They are the bulk material's, and lack a thin layer's confinement, though a monolayer's are those of the lone sheet. A crystal's have r²SCAN's shift from spin–orbit coupling, which nothing else has, and a glass's lie in the tails of its bands. No energy has vibrations or temperature.", "known_errors": "Against 10 measured activation energies of H₂'s reaction with dangling bonds and of the H's loss, with zero-point terms, HSE06 was 0.35 eV off on average (16% of their size). That missed our marks, but beat predicting no change between like cases. The others' mean misses were: HISS 0.36 eV (17%), r²SCAN 0.39 eV (18%). At the Si and Ge of a channel, its barriers counted from H₂ in the gas were on average 0.33 eV too low (21%), and its energies to free an H atom 0.48 eV too high (18%). Some of the measured barriers count from H₂ dissolved in the oxide, which could move that first error by 0.1 eV (6%) either way. Those are all in Si, SiGe, SiC or SiO₂, and no other material's, passivant's or step's energy was checked. r²SCAN's anharmonic X–H stretches were on average 2.6% from 12 measured ones, some of them on free surfaces. That failed our check, as it did no better between like cases than predicting no change. Against 10 measured levels of dangling bonds at Si and SiC under SiO₂, HSE06 was 0.58 eV off on average (28% of the gap). That failed our check, as it did no better between like cases than predicting no change. On Si its +1/0 levels were on average 0.31 eV too low (28%), and its 0/−1 levels 0.13 eV too high (12%). On SiC those of a C adatom over a second-layer C, which may not be the measured centre, were 2.01 eV too high (62%). Against 46 measured levels of main-group defects in bulk crystals, placed in the middle of such stacks' channels, HSE06 gave a value for 43, and was 0.13 eV off on average (7% of the gap). That missed our marks, but beat predicting no change between like cases. Against 24 measured levels of transition metals placed likewise, HSE06 was 0.18 eV off on average (13% of the gap). That passed our check. Against 9 measured levels in insulators, which are less surely assigned, HSE06 gave a value for 7, and was 0.54 eV off on average (8% of the insulator's calculated gap), mostly too low. That missed our marks, but beat predicting no change between like cases. Against 36 measured valence offsets at insulators, HSE06 was 0.73 eV off on average (36% of their size), mostly too low. That missed our marks, but beat predicting no change between like cases. HSE06's isotropic hyperfine couplings were a median of 22% from 9 measured ones. That missed our marks, but beat predicting no change between like cases. This stack's HSE06 barrier for holes from amorphous HfO₂ into amorphous SiO₂, as a mean over its interfaces, is 0.37 eV (36%) under the median of 2 laboratories' measurements. A 4×4 k-mesh moved r²SCAN's formation energies of seven defects by up to 0.03 eV (about 1%) in a stack on Si that is 12 Å wide, and a Si vacancy's by 0.18 eV (about 5%) in one of 11 Å. The search for forms had one round unless the method says two, and it can miss a lower one, above all in a glass. After one round, a harder search put some charge over 0.1 eV lower in r²SCAN in 18 of 70 random defects, by 0.55 eV on average (19% of those formation energies) and up to 1.3. After two, a third round did so in 8 of 50 others, by 0.47 eV on average (23% of those formation energies) and up to 1.0. A state with fewer than two unpaired electrons had our DFT code's light search for lower electronic states, and its standard one lowered none of 180 such states. In 139 defects, VASP's r²SCAN levels on the same structures differed by 0.02 eV on average (0.8% of the first layer's HSE06 gap). In 73 cases drawn at random, a wider search from another seed found a passivated form over 0.1 eV lower in r²SCAN for 21, by up to 3.44 eV (74% of its binding energy). In 69 cases, VASP's r²SCAN binding energy on the same structures differed by 0.03 eV on average (0.5%).", "notes": ["The lone interstitial: In HSE06's charge −1 it brings the new bonds Hf6–O79, Hf8–F226, Hf9–O100, Hf9–F226, Hf14–O50, Hf17–O163, Hf20–O80 and Hf39–O105. Charge +1 is lower in part of the gap, with holes in a new bond between two of the stack's anions beside the F. At the valence edge only the ion is used, since such a glass can trap holes in that way by itself.", "Bare: No vacancy was annealed. An ionic glass can close up around an ionised one, so charge +2 may reach lower forms, which would raise its levels. In two bulk cells of amorphous IGZO, anneals gained 0.5 to 0.9 eV, though much of that may have been the glass's own ageing.", "With the passivant: Other charges were tried only in r²SCAN, which gave none that HSE06 took up. This cell can't show a shallow level."], "conventions": "Edges, levels and orbitals count from each functional's own valence edge of amorphous HfO₂, where that layer comes nearest to the bare defect, though a lone interstitial inside that layer counts from the edge at its own place. A built-in field makes that edge vary with depth, which moves any energy that changes the charge. A binding energy is what it takes to remove the passivant, and a reaction energy is negative where passivation gives energy off. An energy at an edge or at mid-gap has the Fermi level there in amorphous HfO₂, and each defect in its lowest held charge. Atoms keep their numbers in the clean stack, added ones follow those, and z runs across the layers. Each near atom is at its periodic image nearest the defect, so a bond may cross the cell's edge. An IAO charge is an atom's charge in our DFT code's intrinsic atomic orbitals.", "band_edges_eV": {"HSE06": {"amorphous HfO₂": {"valence": 0.0, "conduction": 5.55}, "amorphous SiO₂": {"valence": -0.74, "conduction": 6.73}}, "HISS": {"amorphous HfO₂": {"valence": 0.0, "conduction": 6.36}, "amorphous SiO₂": {"valence": -0.85, "conduction": 7.69}}, "TASK": {"amorphous HfO₂": {"valence": 0.0, "conduction": 5.32}, "amorphous SiO₂": {"valence": -0.75, "conduction": 7.74}}, "r²SCAN": {"amorphous HfO₂": {"valence": 0.0, "conduction": 4.44}, "amorphous SiO₂": {"valence": -0.66, "conduction": 5.7}}}, "binding_energy_eV": {"against a free F atom": {"with both in charge +1": {"HSE06": 6.79, "HISS": 7.02, "r²SCAN": 7.07}, "at the valence edge": {"HSE06": 3.08, "HISS": 2.75, "r²SCAN": 4.15}, "at mid-gap": {"HSE06": 5.85, "HISS": 5.93, "r²SCAN": 6.37}, "at the conduction edge": {"HSE06": 5.59, "HISS": 5.63, "r²SCAN": 6.24}}, "against interstitial F, as found at one place 4.7 Å into the amorphous HfO₂": {"at the valence edge, with that as the fluoride ion": {"HSE06": 2.22, "r²SCAN": 2.22}, "at mid-gap, with that as the fluoride ion": {"HSE06": 2.22, "r²SCAN": 2.22}, "at the conduction edge, with that as the fluoride ion": {"HSE06": -0.82, "r²SCAN": -0.13}}}, "reaction_energy_at_mid-gap_eV": {"exchanging atoms with F₂ molecules": {"HSE06": -5.08, "HISS": -5.28, "r²SCAN": -5.52}, "from HF, giving off 1/2 H₂": {"HSE06": -2.17, "HISS": -2.24, "r²SCAN": -2.7}}, "effect on the gap of amorphous HfO₂": {"bare, it has a deep level in the gap; with the passivant, it has the charge +1 across the gap, as a fixed charge or an ionised donor": ["HSE06", "HISS", "r²SCAN"]}, "lowest_held_charges_as_the_Fermi_level_rises_through_that_gap": {"bare": {"HSE06": ["+2", "+1", "0"], "HISS": ["+2", "+1", "0"], "TASK": ["+2", "+1", "0"], "r²SCAN": ["+2", "+1", "0"]}, "passivated": {"HSE06": ["+1"], "HISS": ["+1"], "r²SCAN": ["+1"]}}, "charge_transition_levels_eV": {"bare": {"+2/+1": {"HSE06": 3.72, "HISS": 4.26, "TASK": 3.23, "r²SCAN": 2.92}, "+1/0": {"HSE06": 4.35, "HISS": 4.97, "TASK": 4.1, "r²SCAN": 3.61}}, "passivated": "No deep level was found."}, "agreement_of_the_functionals": {"spread_of_the_binding_energy_at_mid-gap": "0.52 eV, or 9% of HSE06's binding energy", "all_give_the_reaction_with_the_elements_one_sign": true, "all_give_one_effect_on_the_gap": true}, "bare_at_mid-gap_in_HSE06": [{"charge": "+2", "net_spin_moment_mu_B": 0, "atoms": [{"atom": "Hf37", "bonds_angstrom": {"O218": 1.916, "O73": 2.031, "O202": 2.054, "O181": 2.071, "O63": 2.103, "O184": 2.585}, "iao_charge": 1.55, "iao_charge_in_the_clean_stack": 1.55}, {"atom": "Hf33", "bonds_angstrom": {"O107": 2.021, "O195": 2.073, "O219": 2.086, "O106": 2.095, "O77": 2.116, "O215": 2.146}, "iao_charge": 1.52, "iao_charge_in_the_clean_stack": 1.56}, {"atom": "Hf7", "bonds_angstrom": {"O224": 2.0, "O108": 2.017, "O202": 2.021, "O219": 2.078, "O211": 2.195, "O184": 2.224}, "iao_charge": 1.48, "iao_charge_in_the_clean_stack": 1.49}], "distances_across_the_defect_angstrom": {"Hf37–Hf7": 3.24, "Hf33–Hf7": 3.79, "Hf37–Hf33": 4.46}, "largest_move_of_a_host_atom_angstrom": {"within 5 Å": 0.38, "beyond": 0.28}, "localised_orbitals": [{"eV": 4.68, "spin": "both", "filling": 0.0, "share_on_the_near_atoms": 0.82, "largest_shares": {"Hf37": 0.27, "Hf7": 0.17, "O202": 0.06, "O184": 0.06}}], "included_correction_for_periodic_images_eV": 0.04}], "passivated_in_HSE06": [{"charge": "+1", "net_spin_moment_mu_B": 0, "atoms": [{"atom": "F226", "bonds_angstrom": {"Hf37": 2.115, "Hf7": 2.234, "Hf33": 2.409}, "bond_angles_degrees": [93.0, 100.1, 135.8], "iao_charge": -0.47}], "new_bonds_angstrom": {"Hf7–F226": 2.23, "Hf33–F226": 2.41, "Hf37–F226": 2.11}, "largest_move_of_a_host_atom_angstrom": {"within 5 Å": 0.23, "beyond": 0.13}, "included_correction_for_periodic_images_eV": 0.01, "near_atoms_angstrom": {"F226": [0.0, 0.0, 0.0], "Hf37": [-0.61, -0.45, -1.97], "Hf7": [1.98, 0.8, -0.67], "Hf33": [-0.59, 1.65, 1.65], "O219": [0.97, 2.25, 0.37], "O202": [0.83, 1.05, -2.31], "O224": [2.45, -0.14, 1.06], "O107": [-2.33, 1.08, 0.78], "O184": [1.92, -1.39, -1.42], "O181": [-1.14, -2.33, -1.26], "O73": [-2.59, -0.34, -1.54], "O119": [-2.22, -1.73, 1.17], "O77": [-1.19, 0.0, 2.87], "O215": [1.15, 1.75, 2.95], "O186": [-1.98, 2.21, -2.1], "O218": [0.19, -1.43, -3.47], "O163": [0.75, -3.71, 0.35]}}], "charges_tried_and_not_held_with_the_passivant": {"r²SCAN": {"0": "an electron lay in the stack's own empty states, wholly or in part"}}, "run_times": ["r²SCAN relaxation in our DFT code, 41 runs (224 to 226 atoms): 72 to 2,577 s each on 16 vCPUs (AMD EPYC, AMD EPYC 9755, Intel Xeon, Intel Xeon 6975P-C, Intel Xeon Platinum 8488C).", "search of the defect's forms with the learned potential PET-MAD, 6 runs (224 to 226 atoms): 151 to 407 s each on 16 vCPUs (AMD EPYC, Intel Xeon).", "r²SCAN single point with a search for lower states in our DFT code, 8 runs (224 to 226 atoms): 203 to 454 s each on 16 vCPUs (AMD EPYC, Intel Xeon).", "r²SCAN rough single points on the proposed forms in our DFT code, 9 runs (224 to 226 atoms): 49 to 424 s each on 16 vCPUs (AMD EPYC, AMD EPYC 9755, Intel Xeon, Intel Xeon 6975P-C).", "relaxations with a learned potential, and not DFT, 14 runs (224 to 226 atoms): 7 to 19 s each on one shared H100.", "HSE06 relaxation in our DFT code, 4 runs (225 to 226 atoms): 512 to 1,436 s each on 16 vCPUs (AMD EPYC, Intel Xeon).", "HSE06 single point with a search for lower states in our DFT code, 4 runs (224 to 225 atoms): 48 to 54 s each on one H200.", "HSE06 relaxation in our DFT code (224 atoms): 23 s on one H100.", "HSE06 relaxation in our DFT code, 3 runs (224 atoms): 20 to 87 s each on one H200.", "HISS single point with a search for lower states in our DFT code, 4 runs (224 to 225 atoms): 70 to 88 s each on one H200.", "TASK single point with a search for lower states in our DFT code, 3 runs (224 atoms): 20 to 40 s each on one H200.", "TASK single point with a search for lower states in our DFT code (225 atoms): 191 s on 16 vCPUs (AMD EPYC).", "HSE06 single point with a search for lower states in our DFT code (225 atoms): 1,812 s on 32 vCPUs (Intel Xeon).", "HISS single point with a search for lower states in our DFT code (225 atoms): 1,160 s on 32 vCPUs (AMD EPYC).", "HSE06 relaxation in our DFT code, 4 runs (226 atoms): 1,281 to 3,483 s each on 32 vCPUs (AMD EPYC, AMD EPYC 9755, Intel Xeon).", "HSE06 single point with a search for lower states in our DFT code, 3 runs (226 atoms): 48 to 54 s each on one H100."]}